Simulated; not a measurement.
{"formula": "Mo2Se3S", "space_group": "P-6m2", "property": "vacancy", "of": {"defect": "Mo vacancy", "site": ["Mo", "1b", 0, 0, 0.5], "charge": 0}, "method": {"name": "r²SCAN+rVV10 supercell, relaxed in a fixed cell", "program": "dft", "known_error": "In 25 pure metals the vacancy's energy was 0.3 eV from the measured one on average and up to 1.1 eV off, and five vacancies other than O's in compounds with a gap were 0.2 to 1.1 eV too low; no alloy or metallic compound was checked, and of magnetic compounds only two oxides, whose O vacancies were 0.3 and 0.9 eV too high."}, "notes": ["Those differ slightly, which adds to the error of any difference between the runs, and can by itself fail a check.", "It is in a supercell of 108 atoms that repeats every 9.8 Å.", "In the compound the chemical potential of Mo is at most its element's, and wherever it is lower, the vacancy costs less by as much.", "Only the neutral defect was calculated, though in a crystal with a gap a charged one may cost less.", "An element's sites are numbered in the order in which the structure lists them."], "caution": "The crystal's structure or ground state is in some doubt; see the notes after the results.", "structure": {"cell": {"a": 3.27, "c": 25.868}, "sites": [["Mo", "1a", 0, 0, 0], ["Mo", "1b", 0, 0, 0.5], ["Mo", "2h", "1/3", "2/3", 0.2456], ["Se", "2g", 0, 0, 0.1811], ["Se", "2g", 0, 0, 0.3102], ["Se", "2h", "1/3", "2/3", 0.4355], ["S", "2h", "1/3", "2/3", 0.059]], "relaxed_in": "r²SCAN+rVV10", "starting_structure": "a calculated one from the Alexandria database"}, "values": {"formation_energy_with_its_atom_put_in_its_element_eV": 6.08, "the_same_with_no_atom_moved_eV": 6.17, "element_as": "bcc Mo (space group Im-3m)", "change_of_net_moment_muB": null}, "ground_state": {"method": "r²SCAN+rVV10", "program": "dft", "energy_above_hull_meV_per_atom": 9, "magnetic_order": "none"}, "notes_on_the_results": {"notes": ["Of the sites that DFT relaxed, the cheapest is Mo2.", "Relaxing moves the nearest atoms: 6 Se by 0.06 Å inwards.", "It has a moment of 2.88 μB. This cell's electrons don't divide between the spins in whole numbers, as a lone defect's would, so its moment is unsure. The crystal's gap in r²SCAN+rVV10 is 0.44 eV, and the vacancy leaves 0.6 electrons in it, about 0.1 eV above the valence band (from 0.0 to 0.4 eV in this cell), and 2.0 empty states in it, about 0.2 eV above the valence band (from 0.0 to 0.4 eV in this cell).", "A learned potential (PET-OMat) gave DFT its first guesses, and found no other low minimum by pushing the atoms around this vacancy. 11 further starting structures for DFT, on two of the sites, had a new bond or two between the vacancy's anions. Those gave no clearly lower form. Also relaxed: Mo3 from its first guess, 0.01 eV higher (its largest move is Se's 0.06 Å and its highest filled level lies about 0.1 eV above the valence band); Mo3 from a starting structure with bonded anions, 0.01 eV higher (its largest move is Se's 0.14 Å); Mo3 from a starting structure with bonded anions, 0.01 eV higher (its largest move is Se's 0.11 Å and its highest filled level lies about 0.2 eV above the valence band); Mo2 from a starting structure with bonded anions, 0.04 eV higher; Mo2 from a starting structure with bonded anions, 0.09 eV higher; Mo3 from a starting structure with bonded anions, 0.12 eV higher. A further site was relaxed only with that potential, which puts Mo1 higher, though it can misrank them.", "The remaining notes are on the crystal's structure and ground state.", "The crystal's relaxation began in space group P3m1 with 12 atoms in the primitive cell, and ended within 0.03 Å of the higher symmetry of space group P-6m2.", "In r²SCAN+rVV10, a gap as narrow as this crystal's is often half the real one, or less."]}, "run_times": {"this_property": ["The learned potential PET-OMat, relaxations of a supercell with a vacancy (107 atoms, 3 defect positions): 65 s on 16 vCPUs (AMD EPYC).", "r²SCAN+rVV10 relaxation in a fixed cell, 23 runs (9 k-points): from 1.7 min (107 atoms, 5 steps) to 14 min (107 atoms, 22 steps) on 16 vCPUs (AMD EPYC), summing to 2.4 h.", "r²SCAN+rVV10 single point, 39 runs (107 atoms): from 2.2 min to 9.5 min (both of those: 9 k-points, spin-polarised) on 16 vCPUs (AMD EPYC), summing to 3.2 h.", "r²SCAN+rVV10 single point (12 atoms, 81 k-points): 14 s on 4 vCPUs (AMD EPYC).", "r²SCAN+rVV10 single point, 2 runs (107 atoms, 32 k-points, spin-polarised): 11 to 12 min each on 32 vCPUs (AMD EPYC).", "r²SCAN+rVV10 single point (107 atoms, 9 k-points, spin-polarised): 73 min on 16 vCPUs (AMD EPYC).", "r²SCAN+rVV10 single point (107 atoms, 32 k-points, spin-polarised): 34 min on 32 vCPUs (AMD EPYC).", "Together these used 141 vCPU-hours.", "Its runs, timed or not, include those on the perfect crystal, but not any shared ones behind its element's energy."]}}